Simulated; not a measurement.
{"formula": "Rb2CeCuF8", "space_group": "P-1", "property": "band gap", "method": {"name": "HSE06, without phonons or spin–orbit coupling", "program": "dft", "known_error": "In our tests on 44 magnetic insulators of 3d metals, HSE06 missed the measured gap, mostly an edge of absorption, by 0.7 eV on average, and was usually too wide."}, "notes": ["Excitations within a partly filled d shell can absorb light far below this gap.", "Coordinates of k are in the reciprocal axes of the conventional cell.", "The remaining notes are on the crystal's structure and ground state.", "r²SCAN can choose the wrong magnetic order, or give one to a crystal that really has none."], "caution": "The crystal's structure or ground state is in some doubt; see the notes after the results.", "values": {"band_gap_eV": 3.14, "gap_type": "direct", "valence_top_at": "zone-boundary point k = (0.5, 0.5, 0.5)", "conduction_bottom_at": "zone-boundary point k = (0.5, 0.5, 0.5)", "least_direct_gap_eV": 3.14, "sizes_of_the_largest_moments_within_atomic_spheres_μB": {"Cu": 0.8}}, "structure": {"cell": {"a": 4.046, "b": 6.977, "c": 7.759, "alpha": 78.5, "beta": 67.99, "gamma": 78.97}, "sites": [["Rb", "2i", 0.4831, 0.4443, 0.2697], ["Ce", "1a", 0, 0, 0], ["Cu", "1b", 0, 0, 0.5], ["F", "2i", -0.2235, 0.0075, 0.3159], ["F", "2i", -0.0302, 0.3116, 0.9036], ["F", "2i", 0.1242, 0.7316, 0.5017], ["F", "2i", 0.6106, 0.8707, 0.8989]], "relaxed_in": "r²SCAN", "starting_structure": "a calculated one from the Alexandria database"}, "ground_state": {"method": "r²SCAN", "program": "dft", "energy_above_hull_meV_per_atom": 51, "band_gap_eV": 1.08, "magnetic_order": "ferromagnetic", "kind_of_order_is_decided_in_this_method": false}, "notes_on_the_results": {"notes": ["Both edges belong to the majority spin.", "The conduction bands are as low at the zone-boundary point k = (0.5, 0.5, 0), to within 0.01 eV.", "The remaining notes are on the crystal's structure and ground state.", "The crystal's relaxation moved far from the starting structure.", "The magnetic order is undecided, since the lowest states are too close to rank with confidence."]}, "run_times": {"this_property": ["HSE06 single point with band energies (12 atoms, 40 k-points, bands at 7 k-points, spin-polarised): 5.7 min on 16 vCPUs (Intel Xeon)."]}}